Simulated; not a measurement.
{"formula": "LaCu2", "space_group": "P6/mmm", "property": "surface energy and work function", "of": {"face": "(1 0 -1 1)", "termination": "Cu, with La at 0.45 Å beneath it as cut"}, "method": {"name": "r²SCAN on a slab", "program": "dft", "known_error": "In our r²SCAN tests, work functions were 0.2 eV too low on average and up to 0.7 (37 faces of 16 crystals), and five elements' mean surface energies within 21% of measurement; compounds' are untested."}, "notes": ["The surface stress is rough: in our test on one face of a metal, it went from 0.8 to 1.9 N/m with the mesh and the thickness.", "The cut breaks 26.0 La–Cu (3.15 Å), 4.3 Cu–Cu (2.48 Å) and 4.3 La–La (3.87 Å) bonds per nm², for the two new faces together.", "The slab is bare and stoichiometric. A learned potential (PET-OMat) chose its cut and starting positions, from which r²SCAN relaxed it. A reconstruction may have been missed, and no other thickness was tried."], "structure": {"cell": {"a": 4.297, "c": 3.872}, "sites": [["La", "1a", 0, 0, 0], ["Cu", "2d", "1/3", "2/3", 0.5]], "relaxed_in": "r²SCAN", "starting_structure": "a measured one from the Crystallography Open Database", "slab": {"atoms": 18, "thickness_A": 16.1, "surface_cell": {"a": 4.3, "b": 5.78, "gamma": 68.2}}}, "values": {"surface_energy_J_per_m2": 0.98, "work_function_eV": 3.11, "tensile_surface_stress_averaged_over_directions_N_per_m": 0.8, "outer_atoms_move_out_from_slab_middle_A": {"Cu": -0.24}}, "ground_state": {"method": "r²SCAN", "program": "dft", "energy_above_hull_meV_per_atom": 0, "magnetic_order": "none"}, "run_times": {"this_property": ["The learned potential PET-OMat, first guess at the structure, which DFT may not use (3 atoms): 9 s on 4 vCPUs (Intel Xeon).", "The learned potential PET-OMat, screening and relaxations of candidate slabs, 3 runs (at most 112 atoms): from 23 s (1 face) to 99 s (12 faces) on 16 vCPUs, summing to 2.5 min.", "r²SCAN relaxation in a fixed cell, 3 runs (cell with vacuum): from 10 s (12 atoms, 90 k-points, 4 steps) to 39 s (18 atoms, 81 k-points, 5 steps) on 16 vCPUs, summing to 66 s.", "r²SCAN single point, 2 runs (cell with vacuum): 26 s (12 atoms, 182 k-points) and 64 s (18 atoms, 169 k-points) on 16 vCPUs (Intel Xeon).", "r²SCAN single point, 4 runs: from 5 s (3 atoms, 2,873 k-points) to 41 s (3 atoms, 4,225 k-points) on 4 vCPUs (AMD EPYC), summing to 85 s.", "Together these used 87 vCPU-minutes.", "These runs were for 3 cuts of its faces together."]}}